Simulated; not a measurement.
{"material": "ZrIr3", "space_group": "Pm-3m (221)", "method": "Plane-wave PAW DFT in our DFT code, on a perfect, fully ordered crystal, which may really be disordered, or stable only at another pressure or temperature. The main method, r²SCAN, relaxed it at 0 K within its space group, and searched its primitive cell for a lower electronic or magnetic state. Its Fermi surface is in r²SCAN, PBEsol, LAK (the meta-GGA of Lebeda, Aschebrock and Kümmel), HSE06 and r²SCAN with spin–orbit coupling, all from that structure and any moments, with no further search. Spin–orbit coupling is left out unless it's named. The interpolated bands were cut into sheets at a row of energies, for a thermal mean at 295 K, and Chambers's formula was summed over the electrons' semiclassical orbits on them, without magnetic breakdown. Except in any section on phonons, the scattering isn't calculated. Every state is assumed to have either the same mean free path λ or the same relaxation time, whose size then cancels from the weak-field Hall coefficient. In r²SCAN, PBEsol and LAK the sheets are the program's coarser ones, since the run with the usual ones failed. The Hall tensors for assumed scattering in r²SCAN, PBEsol and LAK, at 295 K, and any bands' parts of them, come instead from further runs, in which our own code summed the weak-field limit of Chambers's formula over the sheets' triangles, with no orbits. Those sheets were cut at the usual accuracy, though in r²SCAN, PBEsol and LAK without the program's optional refinement.", "definitions": "The Hall tensor R is that of E = (R B) × J, and is negative for electrons. Its mean is a third of its trace. The Hall density is 1/|eR|, from that mean, and counts the carriers only for a single round pocket. ρλ is the resistivity times an equal path, and its mean is that of the mean conductivity. The Hall mobility is the size of the mean R over the mean resistivity, so in an anisotropic metal it mixes directions. It's left out where the anisotropy is extreme, or puts it above the mobility for every choice of axes. The ballistic conductance is per area of the named plane. x lies along a, y in the plane of a and b, and z at right angles to both.", "tests": "Our tests, as shares of a Hall tensor's largest component (or of 0.5e-10 m³/C, if that is more), for assumed scattering: in the main method, finer meshes and sheets moved about 4,000 metals' tensors at 0 K by a median 0.3%, about one in 100 by over 10%, and the worst by 56%. Our own sum over the triangles stands in for the orbits where the usual sheets failed, where ρλ differs over tenfold between directions, or where the tensors at 0 and 295 K lie very far apart. In PBEsol, VASP with BoltzTraP2 repeated 131 cells of up to 8 atoms within a median 2.5% for equal paths and 5% for equal times, though a tenth were over about 20% off, and the worst 73%. The finer settings moved the mean transverse magnetoresistance at 100 T nm by a median 0.3% of itself and up to 20%, where it's over 0.001%. HSE06's k-mesh is twice as coarse as the others', and neither it nor the phonons' meshes were tested.", "lab_check": "Our Hall coefficients missed their lab check, which was fixed beforehand for equal paths. In 15 nonmagnetic compounds at room temperature, two of them silicides and none an aluminide, the main method's differed from the measured ones by a median 59%, with one sign wrong, and 5 of 14 elements' signs were wrong too. For equal times the compounds' differed by 57%, with no sign wrong. With the phonons' own scattering they differed by 39%, with no sign wrong, in the 14 that gave a value. Most of the measurements are of films or were read off figures, and three doubtful ones were left out. Other studies of three of our worst misses, which we looked for only afterwards, differ from those used by up to tenfold and lie nearer to ours, so these figures may overstate our errors up to twofold.", "series": ["The Ir–Zr system: Hall coefficients", "Crystals in Pm-3m with 3 Ir and 1 X in the primitive cell: Hall coefficients", "Crystals in Pm-3m with 1 Zr and 3 X in the primitive cell: Hall coefficients"], "doubts": ["Some of these results are doubtful; see the notes after them."], "with_the_phonons'_scattering": {"method": "The linearised Boltzmann equation was solved at 295 K, at each functional's own 0 K lattice and without spin–orbit coupling, with harmonic phonons and their couplings from density-functional perturbation theory. It leaves out thermal expansion, anharmonicity, defects and all other scattering. The mean free path is ρλ over the resistivity, averaged over three axes.", "by_method": {"r²SCAN": {"Hall_coefficient_1e-10_m3_C": 3.76, "resistivity_uohm_cm": 9.13, "mean_free_path_nm": 9.2, "Hall_mobility_cm2_V_s": 41.0, "cell_lengths_A": [3.956, 3.956, 3.956]}, "PBEsol": {"Hall_coefficient_1e-10_m3_C": 3.62, "resistivity_uohm_cm": 9.81, "mean_free_path_nm": 7.98, "Hall_mobility_cm2_V_s": 37.0, "cell_lengths_A": [3.933, 3.933, 3.933]}, "RPBE": {"Hall_coefficient_1e-10_m3_C": 3.83, "resistivity_uohm_cm": 11.0, "mean_free_path_nm": 7.45, "Hall_mobility_cm2_V_s": 35.0, "cell_lengths_A": [3.996, 3.996, 3.996]}}, "the_resistivity's_lab_check": "This method missed its lab check. At room temperature the main method differed from the measured phonon-limited resistivities of 10 compounds by a factor of 1.6 on average (7 too low). Studies of one compound can differ by 70%. It differed from 16 less certain values, most of which include defects' resistance, by a factor of 1.9 on average (15 too low)."}, "Hall_coefficient_at_295_K_for_assumed_scattering_1e-10_m3_C": {"r²SCAN": {"equal_mean_free_paths": 1.65, "equal_relaxation_times": 2.27}, "PBEsol": {"equal_mean_free_paths": 1.64, "equal_relaxation_times": 2.02}, "LAK": {"equal_mean_free_paths": 1.77, "equal_relaxation_times": 2.47}, "HSE06": {"equal_mean_free_paths": 2.32, "equal_relaxation_times": 3.17}, "r²SCAN with spin–orbit coupling": {"equal_mean_free_paths": 1.65, "equal_relaxation_times": 2.32}}, "its_mean_for_equal_paths": {"sign": "All 5 methods with a value have it positive, though they share that assumption.", "range_across_methods_1e-10_m3_C": 0.68, "as_percent_of_their_mean_size": 38.0}, "from_that_mean": {"r²SCAN": {"sign": "as of holes", "Hall_density_1e22_per_cm3": 3.77, "Hall_density_per_atom": 0.584, "Hall_mobility_for_each_nm_of_path_cm2_V_s": 1.97}, "PBEsol": {"sign": "as of holes", "Hall_density_1e22_per_cm3": 3.8, "Hall_density_per_atom": 0.588, "Hall_mobility_for_each_nm_of_path_cm2_V_s": 2.07}, "LAK": {"sign": "as of holes", "Hall_density_1e22_per_cm3": 3.52, "Hall_density_per_atom": 0.545, "Hall_mobility_for_each_nm_of_path_cm2_V_s": 2.03}, "HSE06": {"sign": "as of holes", "Hall_density_1e22_per_cm3": 2.69, "Hall_density_per_atom": 0.416, "Hall_mobility_for_each_nm_of_path_cm2_V_s": 2.46}, "r²SCAN with spin–orbit coupling": {"sign": "as of holes", "Hall_density_1e22_per_cm3": 3.78, "Hall_density_per_atom": 0.585, "Hall_mobility_for_each_nm_of_path_cm2_V_s": 1.87}}, "by_band_in_r²SCAN_for_equal_paths": {"about": "The bands near the Fermi level, upwards in energy, but for those with next to no part. Two that a screw axis sticks together on a face of the zone count as one.", "bands": [{"percent_of_the_conductivity": 0.6, "part_of_the_mean_Hall_coefficient_1e-10_m3_C": 0.066}, {"percent_of_the_conductivity": 6.2, "part_of_the_mean_Hall_coefficient_1e-10_m3_C": 0.273}, {"percent_of_the_conductivity": 10.4, "part_of_the_mean_Hall_coefficient_1e-10_m3_C": 0.475}, {"percent_of_the_conductivity": 22.8, "part_of_the_mean_Hall_coefficient_1e-10_m3_C": 0.668}, {"percent_of_the_conductivity": 45.7, "part_of_the_mean_Hall_coefficient_1e-10_m3_C": 0.87}, {"percent_of_the_conductivity": 14.2, "part_of_the_mean_Hall_coefficient_1e-10_m3_C": -0.702}]}, "magnetoresistance": {"about": "The rise of the resistivity in a field, in % and to no finer than 0.001, for equal paths. It depends only on the field times the path. A mean is over fields and currents along x, y and z. These values have no lab check.", "transverse_mean": {"r²SCAN": {"100 T nm": 0.7, "1000 T nm": 26.0}, "PBEsol": {"100 T nm": 0.8, "1000 T nm": 28.0}, "LAK": {"100 T nm": 0.76, "1000 T nm": 26.0}, "HSE06": {"100 T nm": 0.47, "1000 T nm": 20.0}, "r²SCAN with spin–orbit coupling": {"100 T nm": 0.54, "1000 T nm": 25.0}}, "longitudinal_mean": {"r²SCAN": {"100 T nm": 0.34, "1000 T nm": 6.7}, "PBEsol": {"100 T nm": 0.36, "1000 T nm": 6.7}, "LAK": {"100 T nm": 0.36, "1000 T nm": 7.0}, "HSE06": {"100 T nm": 0.21, "1000 T nm": 5.1}, "r²SCAN with spin–orbit coupling": {"100 T nm": 0.23, "1000 T nm": 5.7}}}, "Fermi_surface": {"r²SCAN": {"rho_lambda_1e-16_ohm_m2": 8.41, "mean_speed_1e5_m_s": 6.68, "ballistic_conductance_1e15_S_m2": {"(001)": 0.904, "(110)": 0.878, "(111)": 0.889}}, "PBEsol": {"rho_lambda_1e-16_ohm_m2": 7.94, "mean_speed_1e5_m_s": 6.09, "ballistic_conductance_1e15_S_m2": {"(001)": 0.958, "(110)": 0.931, "(111)": 0.939}}, "LAK": {"rho_lambda_1e-16_ohm_m2": 8.74, "mean_speed_1e5_m_s": 6.71, "ballistic_conductance_1e15_S_m2": {"(001)": 0.871, "(110)": 0.844, "(111)": 0.855}}, "HSE06": {"rho_lambda_1e-16_ohm_m2": 9.41, "mean_speed_1e5_m_s": 7.93, "ballistic_conductance_1e15_S_m2": {"(001)": 0.796, "(110)": 0.784, "(111)": 0.808}}, "r²SCAN with spin–orbit coupling": {"rho_lambda_1e-16_ohm_m2": 8.84, "mean_speed_1e5_m_s": 5.71, "ballistic_conductance_1e15_S_m2": {"(001)": 0.859, "(110)": 0.837, "(111)": 0.842}}}, "at_0_K": {"Hall_coefficient_1e-10_m3_C": {"r²SCAN": {"equal_mean_free_paths": 1.59, "equal_relaxation_times": 2.33}}, "largest_change_of_a_component_with_finer_meshes_and_sheets_in_r²SCAN": {"equal_mean_free_paths": {"1e-10_m3_C": 0.001, "percent_of_the_largest_component": 0.1}, "equal_relaxation_times": {"1e-10_m3_C": 0.001, "percent_of_the_largest_component": 0.0}}}, "second_code": {"method": "VASP 6.6.1's PBEsol bands on the same structure, interpolated by BoltzTraP2 and summed at 295 K by our own code. That interpolation converges slowly where bands cross, so its values on a coarser mesh are given too.", "Hall_coefficient_1e-10_m3_C_from_2600_distinct_k_points": {"equal_mean_free_paths": 1.66, "equal_relaxation_times": 1.88}, "Hall_coefficient_1e-10_m3_C_from_1140_distinct_k_points": {"equal_mean_free_paths": 1.69, "equal_relaxation_times": 1.75}, "largest_difference_from_dft's_PBEsol_as_percent_of_its_largest_component": {"equal_mean_free_paths": 1.2, "equal_relaxation_times": 6.9}}, "copper_calculated_likewise": {"Hall_coefficient_at_295_K_1e-10_m3_C": {"with_the_phonons'_scattering": {"r²SCAN": -0.399, "PBEsol": -0.389, "RPBE": -0.477}, "equal_mean_free_paths": {"r²SCAN": -0.357, "PBEsol": -0.358, "LAK": -0.35, "HSE06": -0.375}, "equal_relaxation_times": {"r²SCAN": -0.452, "PBEsol": -0.453, "LAK": -0.444, "HSE06": -0.472}}, "transverse_magnetoresistance_at_100_T_nm_percent": {"r²SCAN": 0.027, "PBEsol": 0.027, "LAK": 0.027, "HSE06": 0.028}}, "structure_in_r²SCAN": {"conventional_cell": {"lengths_A": [3.9556, 3.9556, 3.9556], "angles_deg": [90.0, 90.0, 90.0]}, "primitive_vectors_A": [[3.9556, 0.0, 0.0], [0.0, 3.9556, 0.0], [0.0, 0.0, 3.9556]], "fractional_sites": [["Zr", 0.0, 0.0, 0.0], ["Ir", 0.0, 0.5, 0.5], ["Ir", 0.5, 0.0, 0.5], ["Ir", 0.5, 0.5, 0.0]]}, "notes_on_the_results": {"doubts": ["In HSE06 the program warned of a possible lower state, with a gap or unpaired spins, though true metals can get that warning too. None was searched for."]}, "run_times": ["r²SCAN relaxation of the crystal, with a search for lower electronic states, in our DFT code (4 atoms): 38 s on 32 vCPUs (AMD EPYC 9755).", "r²SCAN Fermi sheets at 295 K, with their orbits in a magnetic field, in our DFT code, in which at least one calculation stopped for want of memory: 67 s on 16 vCPUs (AMD EPYC 9755).", "r²SCAN Fermi sheets at 295 K, with their orbits in a magnetic field, in our DFT code (4 atoms): 65 s on 16 vCPUs (Intel Xeon).", "r²SCAN Fermi sheets at 0 K, with their orbits in a magnetic field, in our DFT code, 2 runs (4 atoms): 11 to 35 s each on 16 vCPUs (AMD EPYC).", "PBEsol Fermi sheets at 295 K, with their orbits in a magnetic field, in our DFT code, in which at least one calculation stopped for want of memory: 30 s on 16 vCPUs (AMD EPYC).", "PBEsol Fermi sheets at 295 K, with their orbits in a magnetic field, in our DFT code (4 atoms): 30 s on 16 vCPUs (AMD EPYC).", "LAK Fermi sheets at 295 K, with their orbits in a magnetic field, in our DFT code, in which at least one calculation stopped for want of memory: 42 s on 16 vCPUs (AMD EPYC).", "LAK Fermi sheets at 295 K, with their orbits in a magnetic field, in our DFT code (4 atoms): 33 s on 16 vCPUs (Intel Xeon).", "HSE06 Fermi sheets at 295 K, with their orbits in a magnetic field, in our DFT code (4 atoms): 55 s on 16 vCPUs (Intel Xeon).", "r²SCAN with spin–orbit coupling Fermi sheets at 295 K, with their orbits in a magnetic field, in our DFT code (4 atoms): 176 s on 16 vCPUs (Intel Xeon).", "r²SCAN phonons and their Hall coefficient, in our DFT code (4 atoms): 702 s on 32 vCPUs (AMD EPYC 9755).", "PBEsol relaxation of the crystal, with a search for lower electronic states, in our DFT code (4 atoms): 36 s on 32 vCPUs (AMD EPYC 9755).", "PBEsol phonons and their Hall coefficient, in our DFT code (4 atoms): 429 s on 32 vCPUs (AMD EPYC 9755).", "RPBE relaxation of the crystal, with a search for lower electronic states, in our DFT code (4 atoms): 25 s on 32 vCPUs (Intel Xeon).", "RPBE phonons and their Hall coefficient, in our DFT code (4 atoms): 398 s on 32 vCPUs (AMD EPYC 9755).", "r²SCAN Fermi sheets at 295 K, for the sum over their triangles, in our DFT code (4 atoms): 25 s on 16 vCPUs (AMD EPYC).", "PBEsol Fermi sheets at 295 K, for the sum over their triangles, in our DFT code (4 atoms): 57 s on 16 vCPUs (AMD EPYC).", "LAK Fermi sheets at 295 K, for the sum over their triangles, in our DFT code (4 atoms): 23 s on 16 vCPUs (AMD EPYC)."]}